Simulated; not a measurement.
{"formula": "AgTaO2F2", "space_group": "P2_1/m", "property": "effective masses", "method": {"name": "r²SCAN without spin–orbit coupling or phonons, as the bare bands' conductivity masses, averaged over each edge's carriers at 300 K", "program": "The DFT code and BoltzTraP2 26.3.1", "known_error": "We have no test on bands as narrow as its holes', whose masses depend strongly on the functional, and whose real carriers often hop as small polarons, while in our tests the electrons' masses of 12 semiconductors were 8% off HSE06's."}, "notes": ["A carrier's mass is the harmonic mean over directions.", "The distance to the next band is the least at one k-point, among the states within 0.1 eV of the edge.", "Spin–orbit coupling on its heavy atoms can change the masses markedly.", "Coordinates of k are in the reciprocal axes of the conventional cell.", "The remaining notes are on the crystal's structure and ground state.", "r²SCAN puts Cu's and Ag's filled d levels too high, so such a compound's gap is typically 0.8 to 1.5 eV too narrow, and can close."], "caution": "The crystal's structure or ground state is in some doubt; see the notes after the results.", "structure": {"cell": {"a": 6.184, "b": 3.795, "c": 7.375, "beta": 86.86}, "sites": [["Ag", "2e", 0.1228, 0.25, 0.3874], ["Ta", "2e", 0.3448, 0.25, 0.8616], ["O", "2e", 0.1549, 0.25, 0.6881], ["O", "2e", 0.5944, 0.25, 0.0902], ["F", "2e", 0.1421, 0.25, 1.0703], ["F", "2e", 0.6052, 0.25, 0.6981]], "relaxed_in": "r²SCAN", "starting_structure": "a calculated one from the Open Quantum Materials Database"}, "values": {"electron_mass_mₑ": 0.92, "electron_masses_by_direction_mₑ": {"at 10° from [10−1]": 0.76, "along b": 0.9, "at 20° from [101]": 1.2}, "electron_density_of_states_mass_mₑ": 0.91, "effective_density_of_conduction_states_at_300_K_per_cm3": 2.2e+19, "conduction_bottom_at": "Γ", "distance_to_the_next_conduction_band_eV": 0.17, "hole_mass_mₑ": 5.6, "hole_masses_by_direction_mₑ": {"at 17° from [101]": 3.6, "at 21° from the normal to the bc plane": 5.1, "along b": 18}, "hole_density_of_states_mass_mₑ": 7.9, "effective_density_of_valence_states_at_300_K_per_cm3": 5.6e+20, "valence_top_at": "zone-boundary point k = (0, 0, 0.5)", "distance_to_the_next_valence_band_eV": 0.08}, "ground_state": {"method": "r²SCAN", "program": "dft", "energy_above_hull_meV_per_atom": 19, "magnetic_order": "none"}, "notes_on_the_results": {"notes": ["The remaining notes are on the crystal's structure and ground state.", "The crystal's relaxation moved far from the starting structure."]}, "run_times": {"this_property": ["r²SCAN single point with band energies, 5 runs (12 atoms, 60 k-points): from 8 s (bands at 95 k-points) to 12 s (bands at 293 k-points) on 16 vCPUs (AMD EPYC), summing to 49 s.", "BoltzTraP2, band interpolation and Boltzmann transport (12 atoms, 4 bands, 579 irreducible k-points): 8 s on 4 vCPUs (AMD EPYC).", "Together these used 14 vCPU-minutes."]}}